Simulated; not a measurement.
{"formula": "Mg2Pd3Ga9", "space_group": "C2/c", "property": "Bader charges", "method": {"name": "r²SCAN, with Bader's analysis of the density", "program": "our DFT code", "known_error": "In our tests on over 100 crystals, our DFT code's and VASP's mean charges of an element differed by 0.01 e in the median, and by about 0.3 e at most, in perchlorates, where our DFT code's match a calculation with all the electrons."}, "notes": ["Sites are numbered by element in the order of the structure's list, and are given only where an element's atoms differ by 0.05 e or more.", "A Bader charge is not an oxidation state: in a salt it's usually smaller, and in an alloy it also counts how the atoms share the space.", "Our own script averages the atoms' charges, and gives any maximum of the density on a bond between two like atoms of a non-metal or metalloid to those atoms.", "Electrons between the atoms, as in an electride, count as an atom's unless the density has a maximum there."], "structure": {"cell": {"a": 13.096, "b": 7.066, "c": 11.354, "beta": 115.43}, "sites": [["Mg", "8f", 0.1933, 0.0514, 0.2493], ["Pd", "4c", 0.25, 0.25, 0], ["Pd", "8f", 0.1129, 0.2507, 0.5619], ["Ga", "4e", 0, 0.2553, 0.25], ["Ga", "8f", 0.0573, 0.0592, 0.9238], ["Ga", "8f", 0.0923, 0.3866, 0.0719], ["Ga", "8f", 0.1001, 0.3249, 0.7679], ["Ga", "8f", 0.2033, 0.396, 0.4206]], "relaxed_in": "r²SCAN", "starting_structure": "a calculated one from the Alexandria database"}, "values": {"mean_charges_e": {"Mg": 1.59, "Pd": -1.08, "Ga": 0.01}, "charges_of_unlike_sites_e": {"Pd1": -0.87, "Pd2": -1.19, "Ga1": -0.43, "Ga2": 0.15, "Ga3": 0.02, "Ga4": -0.02, "Ga5": 0.1}, "mean_basin_volumes_Å3": {"Mg": 6.7, "Pd": 21.3, "Ga": 17.8}}, "ground_state": {"method": "r²SCAN", "program": "our DFT code", "energy_above_hull_meV_per_atom": 46, "magnetic_order": "none"}, "run_times": {"this_property": ["Our DFT code, r²SCAN single point with Bader charges (28 atoms, 200 k-points): 88 s on 16 vCPUs (Intel Xeon)."]}}